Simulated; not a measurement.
{"formula": "Mg3PtAu2", "space_group": "P4/mmm", "property": "relaxed structure and formation energy", "method": {"name": "r²SCAN", "program": "our DFT code", "known_error": "On alloys and other crystals with few anions or none in our tests, it missed measured formation enthalpies by 0.05 eV per atom and volumes by 1.5% on average. Its competing phases and elements may have used any of our builds. Put on one zero, their energies agreed within 0.13 meV per atom in nine of ten, but about one magnetic run in fifty ended in another state."}, "notes": ["A learned potential took the relaxation's first steps, and DFT finished it. No distortion of lower symmetry was looked for, except any that an order of spins or orbitals brings, so the crystal may be unstable against one.", "The values with spin–orbit coupling rest on a further run, with no atom moved. All the others leave it out. In our tests on six compounds, our DFT code and VASP differed by 0.01 eV per atom on average in the coupling's effect on the formation energy.", "The hull is built from a list of measured and predicted phases of these elements, in the same method. Most of those were relaxed by a learned potential and then loosely by DFT, which in a few left the potential's cell as it was.", "In our tests the cohesive energies of 22 transition metals missed by 0.4 eV per atom on average, and a compound carries its elements' errors in proportion.", "The states at the Fermi level are averaged over about 0.1 eV.", "A label such as Mg1 counts that element's sites, in the structure's order.", "The formation energy is relative to hcp Mg, fcc Pt and fcc Au.", "Our list of phases has no other structure of this formula, so none was compared."], "structure": {"cell": {"a": 3.186, "c": 9.939}, "sites": [["Mg", "1a", 0, 0, 0], ["Mg", "2g", 0, 0, 0.3446], ["Pt", "1d", 0.5, 0.5, 0.5], ["Au", "2h", 0.5, 0.5, 0.1731]], "relaxed_in": "r²SCAN", "before_relaxation": {"source": "a calculated one from the Alexandria database", "space_group": "P4/mmm", "cell": {"a": 3.223, "c": 9.986}, "sites": [["Mg", "1a", 0, 0, 0], ["Mg", "2g", 0, 0, 0.3449], ["Pt", "1d", 0.5, 0.5, 0.5], ["Au", "2h", 0.5, 0.5, 0.1729]]}}, "values": {"formation_energy_eV_per_atom": -0.702, "energy_above_hull_meV_per_atom": 9, "cohesive_energy_eV_per_atom": 3.64, "band_gap_eV": 0.0, "states_at_fermi_level_per_eV_per_atom": 0.29, "unenhanced_sommerfeld_coefficient_mJ_per_K2_per_mol_of_atoms": 0.68, "density_g_per_cm3": 10.89, "volume_Å3_per_atom": 16.82, "magnetic_order": "none", "formation_energy_with_spin_orbit_eV_per_atom": -0.691, "band_gap_with_spin_orbit_eV": 0.0, "states_at_fermi_level_with_spin_orbit_per_eV_per_atom": 0.3, "dimensions_of_bonding": 3, "is_polar": false, "nearest_neighbours_Å": {"Mg–Pt": 2.73, "Mg–Au": 2.83}, "neighbours": {"Mg1": "8 Au at 2.83 Å and 4 Mg at 3.19 Å", "Mg2": "4 Pt at 2.73 Å, 4 Au at 2.83 Å and 5 Mg (1 at 3.09 and 4 at 3.19 Å)", "Pt": "8 Mg at 2.73 Å, 4 Pt at 3.19 Å and 2 Au at 3.25 Å", "Au": "8 Mg at 2.83 Å, 4 Au at 3.19 Å and 1 Pt at 3.25 Å"}, "lowest_mixture_of_other_formulas": [{"formula": "MgAu", "space_group": "Pm-3m", "share_of_atoms": 0.667, "formation_energy_eV_per_atom": -0.61, "structure_is_from": "the Materials Project"}, {"formula": "MgPt", "space_group": "P4/mmm", "share_of_atoms": 0.333, "formation_energy_eV_per_atom": -0.912, "structure_is_by_analogy": true}], "energy_above_that_mixture_meV_per_atom": 9}, "notes_on_the_results": {"notes": ["The relaxed crystal is itself among the listed phases, one from Alexandria.", "No lower state came from starting with parallel or opposed spins."]}, "run_times": {"relaxation_and_ground_state": ["The learned potential PET-MAD, first guess at the structure, which DFT may not use (6 atoms): 18 s on 4 vCPUs (AMD EPYC).", "Our DFT code, r²SCAN single point, 12 runs: from 6 s (6 atoms, 384 k-points, light settings) to 27 s (12 atoms, 200 k-points, spin-polarised, light settings) on 4 vCPUs (Intel Xeon), summing to 2.7 min.", "Our DFT code, r²SCAN relaxation (6 atoms, 392 k-points, 8 steps): 18 s on 4 vCPUs (Intel Xeon).", "Our DFT code, r²SCAN relaxation (6 atoms, 864 k-points, 5 steps): 6 s on 16 vCPUs (AMD EPYC).", "Our DFT code, r²SCAN single point with band energies (6 atoms, 432 k-points, bands at 207 k-points): 20 s on 4 vCPUs (Intel Xeon).", "Our DFT code, r²SCAN single point with density of states (6 atoms, 243 k-points, 1,944-point k-mesh for the density of states): 9 s on 4 vCPUs (Intel Xeon).", "Our DFT code, r²SCAN+SOC single point with density of states (6 atoms, 243 k-points, 1,944-point k-mesh for the density of states): 10 s on 16 vCPUs (AMD EPYC).", "Together these used 19 vCPU-minutes."]}}